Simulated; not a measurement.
{"formula": "Ni(IO3)2", "space_group": "P2_1", "property": "electric field gradients and quadrupole couplings", "method": {"name": "r²SCAN", "program": "our DFT code", "known_error": "In our tests on 74 crystals, none a known magnet or with a U, 83 quadrupole couplings lay typically 10% from the measured ones, but small ones can be far off, and in four salts with nearly degenerate d orbitals Fe's Mössbauer splittings were mostly 1.6 to 3 times too large."}, "notes": ["The gradients are for atoms at rest. Vzz is the tensor's principal value of largest size. A coupling is the size of eQVzz/h, for the isotope's tabulated quadrupole moment Q (Stone, IAEA, INDC(NDS)-0833, 2021). A site's number counts its element's sites in the structure's order.", "Spin–orbit coupling is left out, which can move the gradients at and beside I. In our tests it moved some heavy elements' by next to nothing, and Bi's in Bi₂Se₃ by over half.", "The gradient at Ni is less sure than the known error says. In our repeats of gradients over 0.3 × 10²¹ V/m² that passed our other checks, our DFT code's and VASP's sizes differed by over a quarter at 17 of 48 sites of Ni and 12 of 44 of Ir, against 4% of all others.", "The gradients are those of the magnetic state, whose order, uneven filling of the orbitals or slight distortion can give a site a gradient or an asymmetry that the structure's symmetry forbids. Where it makes a site's atoms differ, the largest is given. An NQR line leaves out the hyperfine field of that order, which would split it.", "The remaining notes are on the crystal's structure and ground state.", "r²SCAN can choose the wrong magnetic order, or give one to a crystal that really has none."], "caution": "The crystal's structure or ground state is in some doubt; see the notes after the results.", "structure": {"cell": {"a": 5.424, "b": 5.169, "c": 9.317, "beta": 90.19}, "sites": [["Ni", "2a", 0.2328, 0, 0.2458], ["I", "2a", 0.2612, 0.4258, 0.5682], ["I", "2a", 0.2693, 0.9056, 0.9004], ["O", "2a", 0.0182, 0.7621, 0.3708], ["O", "2a", 0.0891, 0.7067, 0.7764], ["O", "2a", 0.1519, 0.7804, 0.0697], ["O", "2a", 0.3375, 0.2061, 0.4214], ["O", "2a", 0.4432, 0.2208, 0.1048], ["O", "2a", 0.4718, 0.2784, 0.6982]], "relaxed_in": "r²SCAN", "starting_structure": "a calculated one from the Alexandria database"}, "values": {"sites": {"Ni": {"Vzz_1e21_V_per_m2": 0.71, "asymmetry": 0.28, "isotope": "61Ni", "quadrupole_coupling_size_MHz": 2.78, "highest_NQR_line_MHz": 1.41}, "I1": {"Vzz_1e21_V_per_m2": -53.0, "asymmetry": 0.15, "Vzz_axis": "at 55° to its shortest bond (to O)", "isotope": "127I", "quadrupole_coupling_size_MHz": 882, "highest_NQR_line_MHz": 263}, "I2": {"Vzz_1e21_V_per_m2": -53.0, "asymmetry": 0.14, "Vzz_axis": "at 56° to its shortest bond (to O)", "isotope": "127I", "quadrupole_coupling_size_MHz": 881, "highest_NQR_line_MHz": 263}, "O1": {"Vzz_1e21_V_per_m2": 13.4, "asymmetry": 0.36, "isotope": "17O", "quadrupole_coupling_size_MHz": 8.29, "highest_NQR_line_MHz": 2.43}, "O2": {"Vzz_1e21_V_per_m2": 14.4, "asymmetry": 0.45, "isotope": "17O", "quadrupole_coupling_size_MHz": 8.91, "highest_NQR_line_MHz": 2.58}, "O3": {"Vzz_1e21_V_per_m2": 14.2, "asymmetry": 0.35, "isotope": "17O", "quadrupole_coupling_size_MHz": 8.76, "highest_NQR_line_MHz": 2.57}, "O4": {"Vzz_1e21_V_per_m2": 14.4, "asymmetry": 0.3, "isotope": "17O", "quadrupole_coupling_size_MHz": 8.94, "highest_NQR_line_MHz": 2.64}, "O5": {"Vzz_1e21_V_per_m2": 15.0, "asymmetry": 0.31, "isotope": "17O", "quadrupole_coupling_size_MHz": 9.29, "highest_NQR_line_MHz": 2.74}, "O6": {"Vzz_1e21_V_per_m2": 14.2, "asymmetry": 0.32, "isotope": "17O", "quadrupole_coupling_size_MHz": 8.82, "highest_NQR_line_MHz": 2.6}}}, "ground_state": {"method": "r²SCAN", "program": "our DFT code", "energy_above_hull_meV_per_atom": 0, "magnetic_order": "antiferromagnetic"}, "notes_on_the_results": {"notes": ["By Löwdin's projections, I1's p orbital along the axis of Vzz holds 1.13 electrons, and the two across it 0.84 each on average; I2's p orbital along the axis of Vzz holds 1.15 electrons, and the two across it 0.83 each on average. These counts move charge from anions to cations, so they compare only between sites with like neighbours, and to about 0.03 electron. In our tests such counts followed large changes of a gradient, but not always those of about 10%.", "The remaining notes are on the crystal's structure and ground state.", "Without a U, the gap in r²SCAN of a compound with moments on an open d shell can be several times too narrow."]}, "run_times": {"this_property": ["Our DFT code, r²SCAN single point with electric field gradients (36 atoms, 72 k-points, spin-polarised): 80 s on 16 vCPUs (Intel Xeon).", "Our DFT code, r²SCAN single point (36 atoms, 72 k-points, spin-polarised): 2.1 min on 16 vCPUs (Intel Xeon).", "Together these used 55 vCPU-minutes."]}}